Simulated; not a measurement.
{"title": "Selective deposition: SiH₂(NEt₂)₂ [bis(diethylamino)silane] on a layer of the inhibitor SiMe₃(NMe₂) [(dimethylamino)trimethylsilane] on methylated amorphous SiO₂ (a model of SiOCH), with 2.8 Si–CH₃ and 1.4 OH per nm²", "layer": {"each_molecule_binds_by": "SiMe₃(NMe₂) + H* → SiC₃H₉* + C₂H₇N", "molecules_in_the_full_cell": 1, "molecules_per_nm2": 0.7, "note": "The layer is taken as given here, whether or not it would form and last at a process's temperature."}, "notation": "A star marks what is bound to the surface, and an inhibitor's group is written as its formula in square brackets.", "series": [{"series": "Selective deposition: SiH₂(NEt₂)₂ [bis(diethylamino)silane] on a layer of SiMe₃(NMe₂) [(dimethylamino)trimethylsilane] on each surface", "what_changes": "the surface"}, {"series": "Selective deposition: each precursor on a layer of SiMe₃(NMe₂) [(dimethylamino)trimethylsilane] on methylated amorphous SiO₂ (a model of SiOCH), with 2.8 Si–CH₃ and 1.4 OH per nm²", "what_changes": "the precursor"}, {"series": "Selective deposition: SiH₂(NEt₂)₂ [bis(diethylamino)silane] on a layer of each inhibitor on methylated amorphous SiO₂ (a model of SiOCH), with 2.8 Si–CH₃ and 1.4 OH per nm²", "what_changes": "the inhibitor"}], "method": {"slab": "The slab was cut from a glass that the learned potential PET-MAD-S 1.6 quenched from the melt, and that r²SCAN+rVV10 relaxed to zero stress. Its lower part is held, and the cut bonds there are capped with H or OH. That potential chose which silanols to condense, and CH₃ then took the place of four of the six OH that were left. One OH lies in the open, and the other is sheltered, on a Si that also bears a CH₃. r²SCAN+rVV10 relaxed that, and found none of a learned potential's annealed forms lower. Learned potentials proposed the layer's packing. For this record DFT relaxed all but the 34 held atoms of the slab's 121 (Si₃₀C₇H₂₈O₅₆), in a periodic cell of 12.05 by 12.04 Å at 91° (1.45 nm²) that is 30 Å high.", "dft": "Plane-wave PAW DFT in our DFT code, with a cutoff of 540 eV (around which the plane waves fade out), the Γ point alone, Gaussian smearing of 0.01 eV and a dipole correction. Each gas is one molecule in a box, at the same cutoff. Structures were converged on r²SCAN+rVV10's own forces, to 0.05 eV/Å, or at worst 0.1, unless a doubt says otherwise, by our optimiser, in which a learned potential only chooses the next point. Each energy is then a single point with a search for lower electronic states, magnetic ones included. The values in HSE06-D3(BJ), optB88-vdW, rev-vdW-DF2 and ωB97M-V are such single points on r²SCAN+rVV10's structures, and not those methods' own minima or saddles. VASP 6.6.1 repeated r²SCAN+rVV10's single points, with its own PAW datasets and a cutoff of 600 eV.", "search": "The structures were proposed by the potential PET-MAD (PET-MAD-S 1.6, learned from r²SCAN without spin), with D3(BJ) added. For binding, the whole precursor was dropped on the layer from up to 32 starts, and the lowest were briefly annealed with the layer. A reaction's own start counts as bound too, unless the potential's way in to it has a hump that would hinder it. A lower start behind such a hump is noted, or listed as a reaction if it binds by over 1.8 eV. Each search's energies count from the lowest, in DFT, of a few forms of the layer alone, among them any lower one that it had itself made. These reactions were searched, unless a note says otherwise: the sort that is fastest on the clean face and up to two others, at the roomiest places that the layer leaves, and the likeliest of a few sorts of attack on the inhibitor. For each, the precursor was lowered into the layer from up to 32 starts, held with its bonds half made, and annealed. The lowest structures were climbed to saddles, or scanned along those bonds. Where the top was low, the precursor was also drawn back out by stages, to look for a higher point on its way in. DFT then converged the best path's top and its products, but didn't follow the path between them. A saddle has a negative curvature in DFT along the reacting bonds, and may have soft unstable motions besides. Where none was reached, the top is a structure that springs held, without the springs' energy, which can lie above or below the true saddle. Where the way in has a top too, the values are for the one whose free energy at 500 K is estimated to be higher, and each rate takes whichever is higher by its own method and temperature. A second learned potential also annealed some of the best structures, and its structure is used where DFT found that clearly lower. A lower pose or path, or another reaction altogether, may exist.", "states": "All of these are r²SCAN+rVV10's, unless a key names another method. An atom's number is its place in the cell, and a bonded neighbour is any atom within about 1.3 times the sum of the covalent radii, which at a saddle can be a mere contact. Energies count from the surface before the step, with any arriving gas far away. A slab's gap and edges are those of the whole thin slab at its k-points, surface states and underside included, so they aren't the material's own. The dipole is the whole cell's, and is positive where its positive end is on top. The room above a site is the mean distance to the inhibitors' nearest heavy atom from points 1.5, 3 and 4.5 Å above it, each counted up to 6 Å. Positions are those of the precursor and the atoms that hold it, with the vacuum along +z.", "rates": "Rates are by transition-state theory, from each named method's energies on r²SCAN+rVV10's structures, with a value for each temperature. The spread is the range of the methods' logarithms. rev-vdW-DF2 and optB88-vdW are close kin, so their agreement shows little. Gases are ideal, with their translation, rigid rotation, symmetry number and spin. Calculated vibrations are r²SCAN+rVV10's harmonic ones, of the whole molecule and of the surface's light atoms that it engages. A small imaginary one counts as real, and any under 50 cm⁻¹ is raised to that. Estimated vibrations come from a rule of ours, which turns a gas's rigid motions into soft vibrations and is fitted to calculated ones, so their prefactors are only typical ones. On 919 calculated states, most of them outside that fit, it misses the free energy's thermal part by 12% on average (about 13-fold in a rate at 280 °C), and by far more with bulky ligands, so it's shifted to match a like calculated state where there is one. For a bulky precursor that is bonded or reacting on an insulator's layer, that shift instead comes from fits of ours to how tightly its structure is held, made on about 4,000 calculated states. With each face left out in turn, they miss those states' thermal part by 5% on average (about threefold in a rate at 250 °C). They're less sure in the most crowded states, and at a top that is no saddle. Every site is taken to cover 0.2 nm², to match the calculated one, to ignore its neighbours and to trap each molecule that strikes it while it's empty. Desorption follows from that by detailed balance. “At once” marks a constant over kT/h, about 10¹³ s⁻¹, where this theory fails and no spread is given. A reaction's rate is how fast an unreacted site is converted for good, if that were its only reaction. A product can fall back until its by-product leaves, or until a further step uses it up, which is assumed to take a second. Only the time that a site spends unreacted is counted, so a rate can exceed that step's. The rate includes the wait for a molecule, so it can't exceed the collisions, and methods that all reach that limit may still differ on the barrier. Tunnelling, other conformers and a weakly bound molecule's free gliding are left out, so the spread isn't the whole error. These are single steps on an ideal face, and not rates of growth."}, "known_errors": ["This method's transition states missed our check against measurements: r²SCAN+rVV10 put 18 of 19, mostly of small molecules on silicon and metals, lower against the gas than experiments do, and was off by 0.38 eV on average (76% of their mean size, or 3.7 decades in a rate at 250 °C), and rev-vdW-DF2 by 0.30 eV (59%). A second check judged r²SCAN+rVV10's mean errors by pass marks that we fixed beforehand. Its measurements are mostly of small molecules, and its desorptions mostly of weakly bound ones, near 200 K. The 55 free-energy barriers to desorption from metals were 22% off, mostly too high, which passes, but is no better than guessing one value for all (rev-vdW-DF2 was 30% off, mostly too low, and misses). Without Au and Ag r²SCAN+rVV10's error is 32%, which would miss. The 31 on bare oxides and graphite were 18% off, which passes (rev-vdW-DF2 was 29% off, and misses). The 20 prefactors of desorption were 1.5 decades off, mostly too high, which only just passes, but is no better than guessing one value for all. The 16 free-energy barriers to a first reaction on metals were 26% off, mostly too low, which misses (rev-vdW-DF2 was 26% off, mostly too low, and misses). The 14 free-energy barriers to a layer's decomposition on metals were 51% off, mostly too high, which misses, and is no better than guessing one value for all (rev-vdW-DF2 was 50% off, and misses). The worst was four times too high, in a perfect layer that left its fragments no free site, and 3 more layers gave no value. The 10 chances that a precursor reacts at a collision were 4.2 decades off, too high in 8, which misses, and is no better than guessing one value for all (rev-vdW-DF2 was 4.0 decades off, too high in 8, and misses). About half of those references are our estimates from the dose that saturates a face, whereas the calculation is for its best site. The 12 chances that H₂ or CH₄ reacts at a collision with a metal were 1.6 decades off, too high in 12, which passes (rev-vdW-DF2 was 1.0 decades off, too high in 10, and passes). The 43 full layers' densities were 27% off, which misses. On metals the outcome was right for 42 of 43 molecules that react on heating, and 18 of 27 that leave whole, which misses. Another 5 of its slowest cases hadn't ended. No rate was checked for a precursor of Mo, Ru or Hf, on a native oxide, or for any precursor on a layer.", "The layer is one packing in a small periodic cell, on an ideal slab, and a missing molecule repeats in every cell. A real layer has a range of gaps, and boundaries and dirt, and can spread aside to make room. A co-reactant can also change it, as by hydrolysing a silane's remaining ligands. So these numbers don't say whether a real film grows. No barrier in a layer has been checked against a measurement.", "Forty cases on layers were searched again, from another seed and with twice the effort. In r²SCAN+rVV10, 76 bound states moved by 0.06 eV on average (5% of the binding), and three were lower by 0.2 to 0.9 eV. 126 reactions' tops moved by 0.15 eV (13% of their mean distance from the gas's level): 12 were lower by 0.2 to 1.3 eV, and 14 higher by 0.2 to 1.0. So the fastest rate at 250 °C moved over a hundredfold on 17 of 75 faces. Both searches share their potentials and their rules for sites, and can miss the same path.", "Outside the rates, energies are electronic ones, extrapolated to no smearing, with no zero-point, thermal or entropy terms and no spin–orbit coupling. They hold for this slab and coverage, and the slab's size wasn't varied for this case.", "These are calculated steps on ideal slabs, and no forecast of whether or where a film grows, even where the methods agree. A rule that we built on such steps called 22 of 50 published cases of selective deposition rightly (44%), where always saying “no selectivity” gets 25.", "The SiOCH slab may not be in its lowest form. "], "doubts": ["This is one patch of 1.5 nm² of one glass, whose sites differ from each other and from other patches'. It has strained small rings, and hollows about 5 Å deep. Its methyls are all on top, where a real low-k film also has them inside, and often pores."], "on_the_full_layer": {"the_layer_alone": {"room_above_the_roomiest_site_Å": 6.0, "gap_eV": {"r²SCAN+rVV10": 5.81, "HSE06-D3(BJ)": 6.68}, "band_edges_from_the_vacuum_eV": {"r²SCAN+rVV10": {"highest_filled": -7.05, "lowest_empty": -1.24}, "HSE06-D3(BJ)": {"highest_filled": -7.72, "lowest_empty": -1.04}}, "dipole_e_Å": 0.0}, "binding": {"value": {"quantity": "adsorption energy of the whole precursor, which is negative where it binds", "eV": {"r²SCAN+rVV10": -0.76, "HSE06-D3(BJ)": -0.87, "optB88-vdW": -1.07, "rev-vdW-DF2": -0.72, "ωB97M-V": -0.86, "r²SCAN+rVV10 in VASP": -0.78}, "agreement": "The slab's 5 methods with dispersion agree on the sign, and span 0.35 eV, or 46% of r²SCAN+rVV10's value."}, "held_by": "no bond or hydrogen bond, going by distances", "shortest_distances_Å": {"its Si to the face's H": 2.97}, "height_of_its_Si_above_the_undisturbed_layer's_highest_heavy_atom_Å": -0.5, "bader_charge_of_the_bound_molecule_e": 0.01}, "reactions": [{"sort": "exchange of its NEt₂ with the face's O–H", "equation": "O–H* + SiH₂(NEt₂)₂ → O–SiH₂(NEt₂)* + HNEt₂", "outcome": "DFT converged a saddle. On the way in between the inhibitors, the potential found no hump that lay above both its own top of the reaction and a level 1.1 eV under the gas.", "doubts": ["Some of these results are doubtful; see the notes after them."], "values": [{"quantity": "energy of the saddle, from the layer and the gas apart", "eV": {"r²SCAN+rVV10": 0.29, "HSE06-D3(BJ)": 0.22, "optB88-vdW": -0.1, "rev-vdW-DF2": 0.3, "ωB97M-V": 0.15, "r²SCAN+rVV10 in VASP": 0.28}, "agreement": "The slab's 5 methods with dispersion disagree on the sign, and span 0.40 eV, or 138% of r²SCAN+rVV10's value."}, {"quantity": "barrier, from the bound precursor to the saddle", "eV": {"r²SCAN+rVV10": 1.05, "HSE06-D3(BJ)": 1.09, "optB88-vdW": 0.98, "rev-vdW-DF2": 1.02, "ωB97M-V": 1.02, "r²SCAN+rVV10 in VASP": 1.06}, "agreement": "The slab's 5 methods with dispersion span 0.11 eV, or 10% of r²SCAN+rVV10's value."}, {"quantity": "that top less the same reaction's on the clean face, each from its own reactants apart, in its own cell and at its own best site, which needn't be the same one", "eV": {"r²SCAN+rVV10": 0.88, "HSE06-D3(BJ)": 0.85, "optB88-vdW": 0.78, "rev-vdW-DF2": 0.85, "ωB97M-V": 0.8}, "agreement": "The slab's 5 methods with dispersion agree on the sign, and span 0.10 eV, or 11% of r²SCAN+rVV10's value."}, {"quantity": "reaction energy as far as that intermediate, from the layer and the gas apart", "eV": {"r²SCAN+rVV10": -0.71, "HSE06-D3(BJ)": -0.78, "optB88-vdW": -1.01, "rev-vdW-DF2": -0.59, "ωB97M-V": -0.86, "r²SCAN+rVV10 in VASP": -0.71}, "agreement": "The slab's 5 methods with dispersion agree on the sign, and span 0.42 eV, or 59% of r²SCAN+rVV10's value."}, {"quantity": "reaction energy with its last product in the gas, from the layer and the gas apart", "eV": {"r²SCAN+rVV10": -0.35, "HSE06-D3(BJ)": -0.43, "optB88-vdW": -0.52, "rev-vdW-DF2": -0.32, "ωB97M-V": -0.42, "r²SCAN+rVV10 in VASP": -0.35}, "agreement": "The slab's 5 methods with dispersion agree on the sign, and span 0.20 eV, or 57% of r²SCAN+rVV10's value."}], "states": [{"state": "the reaction's top", "energy_eV": 0.29, "lengths_Å": {"H108–N127": 1.05, "Si122–O107": 2.34, "O107–H108": 1.63, "Si122–N127": 1.88}, "height_of_its_Si_above_the_undisturbed_layer's_highest_heavy_atom_Å": -1.1, "bonded_neighbours_Å": {"O107": "Si72 1.57", "H108": "N127 1.05", "Si122": "H123 1.46, H124 1.47, N142 1.73, N127 1.88", "N127": "H108 1.05, C126 1.49, C128 1.49, Si122 1.88"}, "bader_charges_e": {"O107": -1.59, "H108": 0.5, "Si122": 2.98, "N127": -1.37}, "gap_eV": {"r²SCAN+rVV10": 4.28, "HSE06-D3(BJ)": 5.04}, "dipole_e_Å": 0.38}, {"state": "the products on the surface", "energy_eV": -0.71, "lengths_Å": {"H108–N127": 1.01, "Si122–O107": 1.67, "O107–H108": 2.48, "Si122–N127": 2.28}, "height_of_its_Si_above_the_undisturbed_layer's_highest_heavy_atom_Å": -1.1, "bonded_neighbours_Å": {"O107": "Si72 1.61, Si122 1.67", "H108": "N127 1.01", "Si122": "H123 1.48, H124 1.50, O107 1.67, N142 1.76, N127 2.28", "N127": "H108 1.01, C126 1.47, C128 1.48, Si122 2.28"}, "bader_charges_e": {"O107": -1.69, "H108": 0.36, "Si122": 3.04, "N127": -1.1}, "gap_eV": {"r²SCAN+rVV10": 3.4, "HSE06-D3(BJ)": 4.27}, "dipole_e_Å": 0.01}, {"state": "the surface without what leaves", "energy_eV": -0.35, "lengths_Å": {"Si122–O107": 1.64}, "height_of_its_Si_above_the_undisturbed_layer's_highest_heavy_atom_Å": -2.4, "bonded_neighbours_Å": {"O107": "Si72 1.62, Si122 1.64", "Si122": "H123 1.48, H124 1.49, O107 1.64, N142 1.70"}, "bader_charges_e": {"O107": -1.69, "Si122": 3.06}, "gap_eV": {"r²SCAN+rVV10": 4.14, "HSE06-D3(BJ)": 4.98}, "dipole_e_Å": 0.21}], "positions_Å": {"the reaction's top": "Si72 8.51 6.68 14.73; O107 7.33 6.46 15.75; H108 6.13 5.40 16.03; Si122 5.69 7.09 17.30; H123 5.53 8.13 16.29; H124 6.83 6.72 18.16; C125 3.50 4.29 17.94; C126 4.89 4.31 17.33; N127 5.18 5.49 16.47; C128 4.27 5.66 15.30; C129 4.43 4.53 14.30; H130 2.73 4.19 17.17; H131 3.30 5.19 18.51; H132 3.42 3.43 18.60; H133 5.05 3.41 16.73; H134 5.65 4.31 18.11; H135 4.55 6.61 14.83; H136 3.25 5.78 15.66; H137 5.49 4.42 14.05; H138 4.05 3.58 14.67; H139 3.90 4.77 13.39; C140 2.06 7.68 18.03; C141 3.39 8.42 18.15; N142 4.52 7.57 18.47; C143 4.61 7.16 19.87; C144 5.13 8.26 20.79; H145 2.10 6.95 17.22; H146 1.81 7.14 18.95; H147 1.24 8.37 17.82; H148 3.29 9.21 18.91; H149 3.59 8.94 17.21; H150 5.27 6.29 19.94; H151 3.63 6.82 20.22; H152 4.50 9.15 20.74; H153 6.14 8.55 20.50; H154 5.15 7.92 21.83"}, "notes_on_the_results": {"doubts": ["Its saddle wasn't followed down to the reactants and the products.", "At its path's end the by-product is still bonded to a five-fold atom, so that is only an intermediate, and a higher saddle may follow."]}}, {"sort": "an attack across the Si–O bond that anchors the inhibitor", "equation": "O–[C₃H₉Si]* + SiH₂(NEt₂)₂ → O–SiH₂(NEt₂)* + [C₃H₉Si]NEt₂", "outcome": "DFT converged a saddle. On the way in between the inhibitors, the potential found no hump that lay above both its own top of the reaction and a level 1.1 eV under the gas.", "doubts": ["Some of these results are doubtful; see the notes after them."], "values": [{"quantity": "energy of the saddle, from the layer and the gas apart", "eV": {"r²SCAN+rVV10": 1.03, "HSE06-D3(BJ)": 1.1, "optB88-vdW": 0.82, "rev-vdW-DF2": 1.12, "ωB97M-V": 0.87, "r²SCAN+rVV10 in VASP": 1.03}, "agreement": "The slab's 5 methods with dispersion agree on the sign, and span 0.30 eV, or 29% of r²SCAN+rVV10's value."}, {"quantity": "barrier, from the bound precursor to the saddle", "eV": {"r²SCAN+rVV10": 1.8, "HSE06-D3(BJ)": 1.98, "optB88-vdW": 1.89, "rev-vdW-DF2": 1.84, "ωB97M-V": 1.73, "r²SCAN+rVV10 in VASP": 1.81}, "agreement": "The slab's 5 methods with dispersion span 0.25 eV, or 14% of r²SCAN+rVV10's value."}, {"quantity": "reaction energy with all the products on the surface, from the layer and the gas apart", "eV": {"r²SCAN+rVV10": -0.52, "HSE06-D3(BJ)": -0.61, "optB88-vdW": -0.81, "rev-vdW-DF2": -0.48, "ωB97M-V": -0.64, "r²SCAN+rVV10 in VASP": -0.54}, "agreement": "The slab's 5 methods with dispersion agree on the sign, and span 0.33 eV, or 63% of r²SCAN+rVV10's value."}, {"quantity": "reaction energy with its last product in the gas, from the layer and the gas apart", "eV": {"r²SCAN+rVV10": 0.06, "HSE06-D3(BJ)": 0.1, "optB88-vdW": 0.05, "rev-vdW-DF2": 0.08, "ωB97M-V": 0.04, "r²SCAN+rVV10 in VASP": 0.06}, "agreement": "The slab's 5 methods with dispersion agree on the sign, and span 0.06 eV, about a value near zero."}], "states": [{"state": "the reaction's top", "energy_eV": 1.03, "lengths_Å": {"Si109–N127": 2.3, "Si122–O106": 2.56, "Si109–O106": 1.78, "Si122–N127": 1.82}, "height_of_its_Si_above_the_undisturbed_layer's_highest_heavy_atom_Å": -0.9, "bonded_neighbours_Å": {"O106": "Si71 1.59, Si109 1.78", "Si109": "O106 1.78, C118 1.89, C114 1.90, C110 1.93, N127 2.30", "Si122": "H124 1.47, H123 1.48, N142 1.72, N127 1.82", "N127": "C126 1.49, C128 1.50, Si122 1.82, Si109 2.30"}, "bader_charges_e": {"O106": -1.68, "Si109": 2.97, "Si122": 2.98, "N127": -1.49}, "gap_eV": {"r²SCAN+rVV10": 4.19, "HSE06-D3(BJ)": 5.02}, "dipole_e_Å": 0.24}, {"state": "the products on the surface", "energy_eV": -0.52, "lengths_Å": {"Si109–N127": 1.74, "Si122–O106": 1.66, "Si109–O106": 4.71, "Si122–N127": 3.7}, "height_of_its_Si_above_the_undisturbed_layer's_highest_heavy_atom_Å": -1.2, "bonded_neighbours_Å": {"O106": "Si71 1.60, Si122 1.66", "Si109": "N127 1.74, C114 1.87, C118 1.87, C110 1.88", "Si122": "H123 1.47, H124 1.48, O106 1.66, N142 1.70", "N127": "C128 1.46, C126 1.46, Si109 1.74"}, "bader_charges_e": {"O106": -1.69, "Si109": 3.01, "Si122": 3.06, "N127": -1.51}, "gap_eV": {"r²SCAN+rVV10": 3.48, "HSE06-D3(BJ)": 4.36}, "dipole_e_Å": -0.07}, {"state": "the surface without what leaves", "energy_eV": 0.06, "lengths_Å": {"Si122–O106": 1.65}, "height_of_its_Si_above_the_undisturbed_layer's_highest_heavy_atom_Å": -1.3, "bonded_neighbours_Å": {"O106": "Si71 1.61, Si122 1.65", "Si122": "H123 1.48, H124 1.48, O106 1.65, N142 1.70"}, "bader_charges_e": {"O106": -1.69, "Si122": 3.06}, "gap_eV": {"r²SCAN+rVV10": 4.13, "HSE06-D3(BJ)": 5.0}, "dipole_e_Å": -0.02}], "notes_on_the_results": {"doubts": ["Its saddle wasn't followed down to the reactants and the products."]}}], "not_searched": ["The clean face's reaction O–H* + SiH₂(NEt₂)₂ → O–SiH(NEt₂)₂* + H₂ wasn't searched here."], "rates": {"celsius": [150, 250, 350], "gas_pressure_Pa": 10, "log10_collisions_with_a_site_per_second": [4.3, 4.2, 4.2], "the_whole_molecule": {"vibrations": "estimated", "entropy_of_adsorption_J_per_mol_K_at_250_C_and_1_bar": -208, "desorption": {"log10_prefactor_per_second_at_250_C": 18.9, "arrhenius_activation_energy_eV_at_250_C": {"r²SCAN+rVV10": 0.65, "optB88-vdW": 0.96, "HSE06-D3(BJ)": 0.76, "ωB97M-V": 0.75}, "log10_rate_constant_per_second": {"r²SCAN+rVV10": [11.1, 12.6, "at once"], "rev-vdW-DF2": [11.7, "at once", "at once"], "optB88-vdW": [7.4, 9.6, 11.1], "HSE06-D3(BJ)": [9.8, 11.6, 12.7], "ωB97M-V": [9.9, 11.7, 12.8], "spread": [4.3, null, null]}}, "log10_share_of_sites_taken_if_it_did_not_react": {"r²SCAN+rVV10": [-6.8, -8.4, -9.4], "rev-vdW-DF2": [-7.4, -8.8, -9.8], "optB88-vdW": [-3.1, -5.4, -6.9], "HSE06-D3(BJ)": [-5.5, -7.3, -8.5], "ωB97M-V": [-5.6, -7.4, -8.6], "spread": [4.3, 3.4, 2.9]}}, "reactions": [{"equation": "O–H* + SiH₂(NEt₂)₂ → O–SiH₂(NEt₂)* + HNEt₂", "vibrations": "calculated and estimated", "over_its_transition_state_from_the_bound_molecule": {"log10_prefactor_per_second_at_250_C": 11.4, "arrhenius_activation_energy_eV_at_250_C": {"r²SCAN+rVV10": 1.1, "rev-vdW-DF2": 1.07, "optB88-vdW": 1.02, "HSE06-D3(BJ)": 1.14, "ωB97M-V": 1.06}, "log10_rate_constant_per_second": {"r²SCAN+rVV10": [-1.7, 0.8, 2.5], "rev-vdW-DF2": [-1.3, 1.2, 2.8], "optB88-vdW": [-0.7, 1.6, 3.2], "HSE06-D3(BJ)": [-2.1, 0.5, 2.3], "ωB97M-V": [-1.2, 1.2, 2.9], "spread": [1.4, 1.1, 0.9]}}, "log10_reverse_rate_constant_per_second": {"r²SCAN+rVV10": [1.1, 3.4, 4.9], "rev-vdW-DF2": [2.4, 4.4, 5.8], "optB88-vdW": [2.2, 4.2, 5.6], "HSE06-D3(BJ)": [1.2, 3.4, 5.0], "ωB97M-V": [0.9, 3.2, 4.8], "spread": [1.5, 1.2, 1.0]}, "desorption_of_its_by_product": "at once", "log10_chance_that_a_colliding_molecule_reacts_before_it_leaves": {"r²SCAN+rVV10": [-12.8, -11.8, -11.1], "rev-vdW-DF2": [-12.9, -11.9, -11.2], "optB88-vdW": [-8.2, -8.0, -7.9], "HSE06-D3(BJ)": [-11.9, -11.1, -10.5], "ωB97M-V": [-11.1, -10.5, -10.0], "spread": [4.7, 3.9, 3.3]}, "log10_rate_per_site_per_second_if_it_were_the_only_reaction": {"r²SCAN+rVV10": [-8.5, -7.6, -6.9], "rev-vdW-DF2": [-8.7, -7.7, -7.0], "optB88-vdW": [-3.9, -3.8, -3.7], "HSE06-D3(BJ)": [-7.6, -6.8, -6.3], "ωB97M-V": [-6.9, -6.2, -5.8], "spread": [4.8, 3.9, 3.3]}}, {"equation": "O–[C₃H₉Si]* + SiH₂(NEt₂)₂ → O–SiH₂(NEt₂)* + [C₃H₉Si]NEt₂, where the inhibitor's group is in square brackets", "vibrations": "estimated", "over_its_transition_state_from_the_bound_molecule": {"log10_prefactor_per_second_at_250_C": 10.6, "log10_rate_constant_per_second": {"r²SCAN+rVV10": [-11.1, -7.0, -4.1], "rev-vdW-DF2": [-11.6, -7.3, -4.5], "optB88-vdW": [-12.3, -7.9, -4.9], "HSE06-D3(BJ)": [-13.2, -8.7, -5.6], "ωB97M-V": [-10.3, -6.3, -3.6], "spread": [2.9, 2.4, 2.0]}}, "log10_rate_per_site_per_second_if_it_were_the_only_reaction": {"r²SCAN+rVV10": [-18.0, -15.4, -13.6], "rev-vdW-DF2": [-19.0, -16.2, -14.2], "optB88-vdW": [-15.4, -13.3, -11.8], "HSE06-D3(BJ)": [-18.8, -16.0, -14.1], "ωB97M-V": [-16.0, -13.7, -12.2], "spread": [3.6, 2.9, 2.4]}}]}}, "run_times": ["annealing of the layer with the learned potential PET-MAD and D3(BJ) (121 atoms): 353 s on 16 vCPUs (AMD EPYC).", "search for the precursor's poses on the layer with the learned potential PET-MAD and D3(BJ) (154 atoms): 1,176 s on 16 vCPUs (AMD EPYC).", "search for the precursor's reaction in the layer with the learned potential PET-MAD and D3(BJ), 2 runs (154 atoms): 4,341 to 5,254 s each on 16 vCPUs (AMD EPYC).", "r²SCAN+rVV10 relaxation of a molecule in our DFT code, with the learned potential PET-MAD choosing the steps (33 atoms): 41 s on 16 vCPUs (AMD EPYC).", "r²SCAN+rVV10 single point of a molecule in our DFT code, with a search for lower electronic states (33 atoms): 32 s on 16 vCPUs (AMD EPYC).", "r²SCAN+rVV10 relaxation in our DFT code, with the learned potential PET-MAD choosing the steps, 9 runs (121 to 154 atoms): 27 to 172 s each on 16 vCPUs (AMD EPYC, Intel Xeon).", "anneals by molecular dynamics, and relaxations with a learned potential, and not DFT, 3 runs (154 atoms): 117 to 173 s each on one shared H100.", "r²SCAN+rVV10 single point in our DFT code, with a search for lower electronic states, 8 runs (121 to 154 atoms): 62 to 230 s each on 16 vCPUs (AMD EPYC, Intel Xeon).", "r²SCAN+rVV10 search for a saddle in our DFT code, with the learned potential PET-MAD choosing the steps, 3 runs (154 atoms): 165 to 288 s each on 16 vCPUs (Intel Xeon).", "r²SCAN+rVV10 relaxation of a molecule in our DFT code, with the learned potential PET-MAD choosing the steps, 2 runs (16 to 28 atoms): 41 to 49 s each on 8 vCPUs (AMD EPYC).", "r²SCAN+rVV10 single point of a molecule in our DFT code, with a search for lower electronic states, 2 runs (16 to 28 atoms): 51 to 53 s each on 8 vCPUs (AMD EPYC).", "rev-vdW-DF2 single point in our DFT code, with a search for lower electronic states (121 atoms): 50 s on 16 vCPUs (AMD EPYC).", "optB88-vdW single point in our DFT code, with a search for lower electronic states (121 atoms): 70 s on 16 vCPUs (AMD EPYC).", "HSE06-D3(BJ) single point in our DFT code, with a search for lower electronic states (121 atoms): 13 s on one H200.", "ωB97M-V single point in our DFT code, with a search for lower electronic states (121 atoms): 31 s on one H200.", "rev-vdW-DF2 single point of a molecule in our DFT code, with a search for lower electronic states (33 atoms): 23 s on 16 vCPUs (AMD EPYC).", "optB88-vdW single point of a molecule in our DFT code, with a search for lower electronic states (33 atoms): 20 s on 16 vCPUs (AMD EPYC).", "HSE06-D3(BJ) single point of a molecule in our DFT code, with a search for lower electronic states (33 atoms): 12 s on one H200.", "ωB97M-V single point of a molecule in our DFT code, with a search for lower electronic states (33 atoms): 21 s on one H200.", "rev-vdW-DF2 single point of a molecule in our DFT code, with a search for lower electronic states, 2 runs (16 to 28 atoms): 37 to 80 s each on 8 vCPUs (AMD EPYC, Intel Xeon).", "optB88-vdW single point of a molecule in our DFT code, with a search for lower electronic states, 2 runs (16 to 28 atoms): 31 to 81 s each on 8 vCPUs (AMD EPYC, Intel Xeon).", "HSE06-D3(BJ) single point of a molecule in our DFT code, with a search for lower electronic states (16 atoms): 36 s on 8 vCPUs (AMD EPYC).", "ωB97M-V single point of a molecule in our DFT code, with a search for lower electronic states (16 atoms): 81 s on 8 vCPUs (AMD EPYC).", "HSE06-D3(BJ) single point of a molecule in our DFT code, with a search for lower electronic states (28 atoms): 34 s on 16 vCPUs (AMD EPYC).", "ωB97M-V single point of a molecule in our DFT code, with a search for lower electronic states (28 atoms): 159 s on 16 vCPUs (Intel Xeon).", "rev-vdW-DF2 single points on 7 structures in our DFT code, with a search for lower electronic states (154 atoms): 374 s on 16 vCPUs (AMD EPYC).", "optB88-vdW single points on 7 structures in our DFT code, with a search for lower electronic states (154 atoms): 418 s on 16 vCPUs (AMD EPYC).", "HSE06-D3(BJ) single points on 7 structures in our DFT code, with a search for lower electronic states (154 atoms): 3,454 s on 16 vCPUs (Intel Xeon).", "ωB97M-V single points on 7 structures in our DFT code, with a search for lower electronic states (154 atoms): 4,184 s on 16 vCPUs (AMD EPYC).", "r²SCAN+rVV10 force constants by finite differences in our DFT code, 5 runs (33 to 154 atoms): 110 to 2,103 s each on 16 vCPUs (AMD EPYC, Intel Xeon)."]}